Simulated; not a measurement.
{"formula": "Sc2GeS4", "space_group": "Pnma", "property": "band gap", "method": {"name": "HSE06, without phonons or spin–orbit coupling, but for the values that name the coupling", "program": "dft", "known_error": "In our tests on 150 semiconductors to which it gave 1 to 4 eV, HSE06 missed the measured gap by 0.3 eV on average, and was up to about 1 eV too narrow in ionic ones."}, "notes": ["HSE06's band edges were sought on its k-mesh, at points where the ground state's bands lie at or near their edges, and where its own levels pointed to a narrower gap. So a place that symmetry doesn't fix is usually taken from those bands, and is only rough.", "Coordinates of k are in the reciprocal axes of the conventional cell."], "values": {"band_gap_eV": 1.88, "gap_type": "indirect", "valence_top_at": "Γ", "conduction_bottom_at": "near k = (0.06, 0.46, 0)", "least_direct_gap_eV": 1.95, "least_direct_gap_at": "Γ", "band_gap_with_spin_orbit_eV": 1.87}, "structure": {"cell": {"a": 11.869, "b": 3.719, "c": 13.451}, "sites": [["Sc", "4c", 0.0797, 0.25, 0.1195], ["Sc", "4c", 0.0823, 0.25, 0.5863], ["Ge", "4c", 0.3055, 0.25, 0.329], ["S", "4c", 0.0827, 0.25, 0.9255], ["S", "4c", 0.2884, 0.25, 0.6644], ["S", "4c", 0.3784, 0.25, 0.9667], ["S", "4c", 0.4631, 0.25, 0.2204]], "relaxed_in": "r²SCAN", "starting_structure": "a calculated one from the Alexandria database"}, "ground_state": {"method": "r²SCAN", "program": "dft", "energy_above_hull_meV_per_atom": 78, "band_gap_eV": 1.37, "magnetic_order": "none"}, "notes_on_the_results": {"notes": ["The gap with spin–orbit coupling is HSE06's, less the 0.01 eV that the coupling takes from the gap in r²SCAN on this structure."]}, "run_times": {"this_property": ["HSE06 single point with band energies (28 atoms, 24 k-points, bands at 5 k-points): 48 s on 32 vCPUs (AMD EPYC).", "r²SCAN+SOC single point with band energies (28 atoms, 20 k-points, with a search for the band edges over many further k-points): 28 s on 16 vCPUs (AMD EPYC).", "Together these used 33 vCPU-minutes.", "Of these, the runs added for a study of the band edges with spin–orbit coupling (methods run: r²SCAN+SOC) used 7.5 vCPU-minutes.", "A calculation may also rest on runs that weren't added for it."]}}